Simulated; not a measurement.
{"formula": "PbS", "space_group": "Fm-3m", "property": "a calculation that gave no result", "of": {"calculation": "a search for hops in a learned potential", "settings": {"ion": "S", "by": "interstitial"}}, "method": {"name": "a search for hops in a learned potential, for the crystal as relaxed in r²SCAN+rVV10", "program": "UPET 0.3.1, and the DFT code"}, "notes": ["The remaining notes are on the crystal's structure and ground state.", "The ground state's two gaps alone don't show whether spin–orbit coupling has inverted the bands.", "Without spin–orbit coupling, the gap in r²SCAN+rVV10 of a compound of Pb, Bi or Po can be far wider than the real one, as it is in PbTe and Bi₂Te₃.", "With spin–orbit coupling a gap in r²SCAN+rVV10 is usually too narrow, unless the bands are inverted, so it needn't be nearer the real one than the gap without."], "structure": {"cell": {"a": 5.941}, "sites": [["Pb", "4a", 0, 0, 0], ["S", "4b", 0.5, 0.5, 0.5]], "relaxed_in": "r²SCAN+rVV10", "starting_structure": "a measured one from the Crystallography Open Database"}, "ground_state": {"method": "r²SCAN+rVV10", "program": "dft", "energy_above_hull_meV_per_atom": 0, "magnetic_order": "none"}, "notes_on_the_results": {"notes": ["No barrier is given for interstitial S, since the search in the learned potential failed to reach the saddle of a hop that may decide the barrier, and a second search, in PET-OMat, gave no sound path either. So DFT had no sound path to calculate. The search ran in the learned potential PET-MAD, in a supercell of 54 atoms that repeats every 12.6 Å, with the crystal's lattice held. The interstitial and its saddles were then relaxed again in a cell of 324 atoms (21.8 Å), whose energies are given. The potential has no notion of charge. The interstitial is a pair of S atoms 2.04 Å apart that share one S site. Energies are counted from the interstitial's lowest form. The lowest hops are one in which the interstitial only turns in place, 2 atoms moving by 1.02 and 1.02 Å, with its saddle at 0.09 eV; one in which the interstitial only turns in place, 2 atoms moving by 1.44 and 1.44 Å, at 0.10 eV; one in which 3 atoms move together, by 2.16, 1.02 and 1.02 Å, at 0.49 eV; one in which 3 atoms move together, by 3.48, 1.02 and 1.02 Å, at 0.51 eV. Of 8 candidate hops, 6 were followed to a saddle, and 2 of those proved to be several hops in a row. As the potential relaxes them, without DFT, the hops that it followed to a saddle cross the crystal in all three directions at 0.49 eV, which is at best an upper limit. That figure doesn't count as a value. Halfway along, and roughly relaxed by the potential in the smaller cell, one hop whose saddle wasn't reached lies at 0.89 eV. The search broke down there, so that is no result. Every barrier, place, length and energy here, but the perfect crystal's, comes from structures that the learned potential relaxed and DFT didn't. Fixed settings of the search for hops, unless a run says otherwise: BFGS relaxes the defect's forms to 0.015 eV/Å or for 150 steps, whichever comes first. A band starts with 5 to 9 images between its ends, and has springs of 1 eV/Å² and the improved tangent. FIRE moves it to 0.3 eV/Å or for 25 steps, and then, with its top image climbing and looser limits for the others, to 0.04 eV/Å or for 80 steps. A band that passes a resting place is split there. A top image that hasn't settled is then moved on its own, by BFGS. A hop is given up if its ends relax to other places, if over 0.12 eV/Å is left on its top image, or if an atom jumps over 2.2 Å between images. In a larger cell BFGS relaxes each form and saddle to 0.01 eV/Å or for 110 steps, with a saddle kept from moving along its band. Any band still running 120 minutes into the search is stopped, and so is any relaxation at 180 minutes. Within one search, any second potential only recalculates the energies, with no atom moved, and its figures aren't given here."]}, "run_times": {"this_calculation": ["The learned potential PET-MAD, relaxations and nudged elastic bands for an interstitial's hops (55 atoms, at least 6 paths, minima and saddles relaxed again with 325 atoms): 5.9 min on 16 vCPUs (AMD EPYC).", "The learned potential PET-OMat, relaxations and nudged elastic bands for an interstitial's hops (55 atoms, at least 4 paths, minima and saddles relaxed again with 325 atoms): 4.4 min on 16 vCPUs (AMD EPYC).", "Together these used 2.7 vCPU-hours."]}}